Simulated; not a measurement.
{"material": "amorphous SiO₂/largely crystalline HfO₂ with an oxide layer of 75% Sc and 25% Ag", "family": "dipole layers between amorphous silica and largely crystalline hafnia", "design": {"dopant": "Sc", "codopant": "Ag", "share": 25}, "added_cations_1e14_per_cm2": {"Ag": 1.81, "Sc": 5.44}, "method": "Learned potentials made this structure. NEP89 quenched the two films, and PET-MAD relaxed them, and then, with every mass set to 25 u, melted the middle of the stack at 5000 K, held it at 3200 K for 4.5 ps, cooled it to 1400 K in 9 ps and then to 100 K, and relaxed it. r²SCAN at 500 eV (PAW, Γ point, dipole correction) then relaxed it for up to 12 steps, towards 0.12 eV/Å. Atoms tagged 0 stayed where the potentials put them, and those tagged 2 moved as one body. The undoped stacks' and crystalline oxides' values were calculated beforehand in the DFT code, with the same PAW files. A threshold shift is the vacuum step of a blank, which is the same stack with a layer of HfO₂, less this stack's.", "check_against_measurements": "This method missed its check: for six elements, differences between mean shifts were 0.32 V off, where 0.25 was allowed and predicting no change gives 0.44. That supports a large change's direction, and not its size. The other quantities are unchecked. No measured shift was compared for Ag. Measured with Sc alone, in other stacks: −0.05 V for a whole film of its oxide, with fixed charge taken out (Adachi et al., ECS Transactions 11(4), 157, 2007).", "limits": "There is no silicon channel, gate metal or fixed charge, and the layer was put at the interface by hand. The potentials have no explicit long-range electrostatics. PET-MAD's energies favour large dipoles more than r²SCAN's do, so it probably exaggerates differences between layers. The slab's free faces can set its gap. The melt's height is fixed by an assumed volume for each oxide, which the added thickness mostly repeats.", "note": "This is one small glass. Its step scatters from glass to glass by 0.6 to 1.2 V, depending on the layer, so only the mean of many is a prediction. A state's shares are as the DFT code divides it among the atoms, and another division would give other shares.", "zero_of_the_shifts": "The blank only adds HfO₂ to HfO₂, which should shift nothing, yet its vacuum step lies 0.26 ± 0.05 V from that of the stack with no layer, for an unknown cause. So the zero of these shifts is unsure by about that much, and those from the blank were mostly more negative than the measured ones.", "threshold_shift_of_all_cells_V": {"mean": -0.388, "standard_error": 0.074, "cells": 125, "mean_from_the_stack_with_no_layer": -0.122}, "r2SCAN": {"vacuum_step_hafnia_less_silica_eV": -1.415, "slab_gap_eV": 3.48, "highest_filled_state_shares": {"O": 0.49, "Si": 0.0, "Hf": 0.03, "Sc": 0.02, "Ag": 0.46}, "lowest_empty_state_shares": {"O": 0.46, "Si": 0.01, "Hf": 0.15, "Sc": 0.12, "Ag": 0.26}, "threshold_shift_V": 0.641, "largest_force_left_eV_per_angstrom": 0.118, "dopants": {"Ag": {"effective_coordination_number": 2.7, "oxygen_bond_angstrom": 2.249, "share_of_its_oxygens_on_Si": 0.0, "share_of_its_oxygens_on_Hf": 1.0}, "Sc": {"effective_coordination_number": 4.53, "oxygen_bond_angstrom": 2.037, "share_of_its_oxygens_on_Si": 0.32, "share_of_its_oxygens_on_Hf": 0.68}}, "Si_O_Si_bridges": 44, "oxygens_on_one_Si": 8, "O_O_bonds": 0}, "structure_from_the_learned_potentials": {"cell_angstrom": [10.5, 10.5, 29.0], "elements": "O O O O O O Si O O O O Si O Si O O O O O O Si Si O O O Si O O Si Si O O Si O O O Si Si O O O Si O Si O Si O O O O O Si Si Si O O Si Si O Si O Si O Si O O O Si O O O Si O O O Hf O O O Hf Hf Hf O O O Hf Hf O O O O O O O O O O O Hf O O Hf O Hf O Hf O O Hf Hf O O Hf O O Hf Hf Hf O O O O O Hf Hf Hf O O O O O O Hf O O O Hf Hf O O Hf Hf O O Sc Sc O Sc Sc O O Ag O O O O O Sc O Ag Sc O", "tags": "100011010110110101000100011010111101001101001011100110001101101100100010121122221211212212122221111112212112212121122112222121111212211211122212111111111111111111", "positions_angstrom": [[1.268, 3.118, 14.442], [0.661, 9.747, 8.34], [6.392, 0.08, 6.075], [7.056, 6.276, 7.965], [3.725, 2.482, 13.896], [6.737, 4.527, 10.083], [3.548, 4.322, 8.587], [9.753, 2.231, 11.942], [1.014, 5.761, 5.717], [1.69, 9.192, 10.731], [7.241, 8.791, 10.913], [2.032, 4.522, 6.016], [4.015, 6.724, 12.21], [6.03, 9.342, 9.961], [0.21, 8.219, 6.222], [8.489, 2.151, 9.617], [8.786, 9.761, 7.065], [3.509, 5.226, 9.977], [6.623, 9.384, 8.49], [3.448, 2.837, 9.234], [7.683, 5.137, 8.896], [5.345, 7.64, 11.874], [4.848, 4.446, 7.618], [6.923, 8.059, 6.14], [3.56, 4.6, 5.364], [10.056, 6.746, 9.619], [5.071, 4.328, 11.961], [0.083, 6.417, 8.129], [1.553, 10.279, 9.556], [8.781, 2.547, 8.089], [9.047, 0.018, 10.925], [2.647, 4.687, 12.684], [1.857, 9.494, 12.341], [1.448, 8.068, 13.006], [0.452, 0.403, 5.962], [0.736, 0.154, 12.683], [10.4, 6.648, 6.518], [6.131, 1.59, 6.643], [1.949, 2.394, 11.99], [9.471, 8.26, 9.631], [1.228, 3.154, 5.567], [2.382, 3.2, 13.309], [7.602, 1.926, 7.202], [0.953, 1.858, 6.528], [0.56, 6.579, 10.891], [5.069, 4.354, 6.011], [8.806, 5.776, 9.896], [4.987, 8.148, 10.35], [7.541, 4.315, 12.875], [2.431, 1.623, 7.138], [10.278, 2.245, 7.582], [0.673, 1.465, 11.722], [8.516, 1.53, 11.098], [3.51, 1.493, 8.33], [5.62, 2.829, 5.691], [5.017, 1.381, 7.796], [8.822, 8.939, 10.947], [6.578, 4.908, 11.685], [8.871, 6.285, 6.032], [3.74, 5.227, 11.607], [0.845, 1.107, 10.149], [7.275, 6.494, 6.373], [6.541, 6.512, 11.945], [0.22, 7.177, 12.396], [2.263, 4.556, 7.628], [8.531, 4.134, 7.958], [5.494, 0.245, 10.468], [10.399, 9.663, 6.895], [6.222, 5.468, 5.618], [3.064, 0.186, 9.139], [10.284, 6.032, 13.41], [7.186, 9.444, 6.954], [7.702, 5.542, 15.876], [3.997, 10.224, 23.623], [9.138, 7.011, 17.733], [7.622, 0.057, 17.792], [9.234, 2.578, 21.622], [7.494, 7.784, 23.578], [7.499, 10.227, 23.626], [5.745, 3.825, 23.206], [5.574, 2.355, 19.514], [7.496, 1.167, 22.101], [0.444, 7.011, 19.769], [3.841, 1.202, 19.925], [3.995, 2.532, 23.573], [7.594, 3.757, 16.905], [4.0, 6.412, 22.1], [9.246, 0.048, 21.812], [0.543, 2.288, 17.779], [3.994, 4.975, 23.631], [8.841, 4.288, 18.531], [2.24, 2.571, 21.621], [0.5, 4.971, 23.636], [9.242, 7.825, 21.62], [5.748, 0.049, 21.809], [6.037, 3.784, 18.197], [5.756, 0.804, 18.187], [5.738, 7.551, 15.397], [2.086, 2.554, 19.314], [10.395, 4.812, 16.302], [0.687, 4.046, 19.52], [5.749, 9.077, 23.198], [5.742, 2.575, 21.618], [3.796, 10.429, 18.07], [7.495, 4.976, 23.635], [9.462, 2.524, 19.346], [8.461, 1.924, 17.464], [0.49, 2.529, 23.576], [9.244, 3.826, 23.21], [4.376, 2.114, 15.722], [5.748, 5.296, 21.816], [4.01, 6.424, 19.941], [7.496, 6.415, 22.106], [2.169, 9.152, 18.066], [2.252, 6.088, 18.029], [2.25, 9.074, 23.199], [0.5, 6.409, 22.103], [5.735, 7.536, 19.573], [5.544, 8.893, 12.907], [2.256, 7.821, 21.614], [7.489, 2.533, 23.579], [4.004, 7.782, 23.571], [9.248, 5.299, 21.824], [4.11, 5.072, 17.989], [3.996, 1.163, 22.098], [0.036, 5.514, 18.168], [3.799, 3.718, 19.405], [4.257, 8.907, 19.369], [0.547, 1.368, 20.059], [0.505, 7.78, 23.57], [7.535, 1.675, 19.925], [2.248, 5.293, 21.813], [9.247, 9.078, 23.204], [9.138, 9.914, 18.852], [4.349, 10.445, 16.122], [0.498, 10.22, 23.629], [7.185, 7.366, 16.733], [2.394, 7.656, 19.376], [6.208, 2.893, 15.667], [2.244, 0.045, 21.81], [0.495, 1.161, 22.103], [2.246, 3.825, 23.206], [6.952, 8.657, 18.437], [5.749, 7.824, 21.614], [0.108, 2.899, 15.941], [4.988, 0.452, 12.327], [3.127, 1.795, 17.504], [7.191, 2.448, 13.85], [8.976, 5.042, 14.348], [3.873, 4.116, 16.287], [3.263, 10.129, 12.712], [4.394, 5.848, 14.826], [9.449, 8.207, 12.237], [7.201, 1.666, 12.002], [5.848, 0.898, 14.146], [7.52, 6.712, 20.072], [7.459, 9.448, 16.085], [5.704, 9.467, 14.903], [5.665, 6.433, 17.83], [0.542, 0.028, 17.913], [9.023, 8.006, 19.498], [8.752, 3.099, 15.027]]}, "structure_after_r2SCAN": {"cell_angstrom": [10.5, 10.5, 29.0], "elements": "O O O O O O Si O O O O Si O Si O O O O O O Si Si O O O Si O O Si Si O O Si O O O Si Si O O O Si O Si O Si O O O O O Si Si Si O O Si Si O Si O Si O Si O O O Si O O O Si O O O Hf O O O Hf Hf Hf O O O Hf Hf O O O O O O O O O O O Hf O O Hf O Hf O Hf O O Hf Hf O O Hf O O Hf Hf Hf O O O O O Hf Hf Hf O O O O O O Hf O O O Hf Hf O O Hf Hf O O Sc Sc O Sc Sc O O Ag O O O O O Sc O Ag Sc O", "tags": "100011010110110101000100011010111101001101001011100110001101101100100010121122221211212212122221111112212112212121122112222121111212211211122212111111111111111111", "positions_angstrom": [[1.346, 2.912, 14.376], [0.661, 9.747, 8.34], [6.392, 0.08, 6.075], [7.056, 6.276, 7.965], [3.8, 2.345, 13.698], [6.709, 4.508, 10.042], [3.548, 4.322, 8.587], [9.72, 2.234, 11.907], [1.014, 5.761, 5.717], [1.676, 9.201, 10.734], [7.2, 8.818, 10.903], [2.032, 4.522, 6.016], [3.957, 6.704, 12.154], [5.987, 9.332, 9.939], [0.21, 8.219, 6.222], [8.476, 2.137, 9.604], [8.786, 9.761, 7.065], [3.49, 5.224, 9.966], [6.623, 9.384, 8.49], [3.448, 2.837, 9.234], [7.683, 5.137, 8.896], [5.282, 7.594, 11.784], [4.848, 4.446, 7.618], [6.923, 8.059, 6.14], [3.56, 4.6, 5.364], [10.04, 6.742, 9.612], [5.054, 4.309, 11.94], [0.083, 6.417, 8.129], [1.554, 10.277, 9.546], [8.781, 2.547, 8.089], [9.045, -0.0, 10.918], [2.652, 4.624, 12.686], [1.804, 9.497, 12.344], [1.369, 8.088, 13.021], [0.452, 0.403, 5.962], [0.693, 0.174, 12.658], [10.4, 6.648, 6.518], [6.131, 1.59, 6.643], [1.932, 2.379, 11.88], [9.432, 8.246, 9.611], [1.228, 3.154, 5.567], [2.428, 3.1, 13.223], [7.602, 1.926, 7.202], [0.953, 1.858, 6.528], [0.548, 6.597, 10.882], [5.069, 4.354, 6.011], [8.801, 5.76, 9.91], [4.971, 8.095, 10.255], [7.53, 4.276, 12.794], [2.431, 1.623, 7.138], [10.278, 2.245, 7.582], [0.636, 1.467, 11.667], [8.492, 1.504, 11.071], [3.51, 1.493, 8.33], [5.62, 2.829, 5.691], [5.017, 1.381, 7.796], [8.78, 8.926, 10.923], [6.555, 4.892, 11.635], [8.871, 6.285, 6.032], [3.714, 5.198, 11.592], [0.805, 1.094, 10.104], [7.275, 6.494, 6.373], [6.497, 6.494, 11.873], [0.176, 7.173, 12.386], [2.263, 4.556, 7.628], [8.531, 4.134, 7.958], [5.389, 0.209, 10.441], [10.399, 9.663, 6.895], [6.222, 5.468, 5.618], [3.064, 0.186, 9.139], [10.274, 6.002, 13.383], [7.186, 9.444, 6.954], [7.701, 5.34, 15.708], [3.952, 9.93, 23.39], [9.133, 6.766, 17.528], [7.592, -0.154, 17.643], [9.188, 2.283, 21.388], [7.448, 7.49, 23.344], [7.454, 9.932, 23.393], [5.699, 3.531, 22.972], [5.509, 2.088, 19.281], [7.451, 0.872, 21.867], [0.406, 6.715, 19.565], [3.792, 0.911, 19.698], [3.95, 2.237, 23.34], [7.583, 3.571, 16.76], [3.954, 6.117, 21.866], [9.201, -0.247, 21.579], [0.491, 2.018, 17.569], [3.948, 4.68, 23.398], [8.82, 4.042, 18.385], [2.194, 2.277, 21.387], [0.454, 4.676, 23.402], [9.196, 7.531, 21.387], [5.703, -0.246, 21.575], [6.027, 3.579, 18.066], [5.684, 0.599, 17.902], [5.779, 7.345, 15.163], [2.042, 2.267, 19.093], [10.32, 4.517, 16.119], [0.67, 3.77, 19.306], [5.704, 8.782, 22.965], [5.697, 2.28, 21.384], [3.709, 10.153, 17.848], [7.449, 4.681, 23.402], [9.434, 2.25, 19.138], [8.425, 1.706, 17.246], [0.444, 2.234, 23.343], [9.198, 3.531, 22.977], [4.372, 1.857, 15.558], [5.703, 5.001, 21.582], [3.983, 6.144, 19.711], [7.451, 6.12, 21.872], [2.077, 8.892, 17.892], [2.218, 5.821, 17.817], [2.205, 8.779, 22.965], [0.455, 6.114, 21.87], [5.705, 7.278, 19.343], [5.457, 8.861, 12.787], [2.21, 7.526, 21.38], [7.444, 2.238, 23.345], [3.958, 7.487, 23.338], [9.202, 5.004, 21.59], [4.102, 4.817, 17.815], [3.951, 0.868, 21.865], [0.019, 5.253, 17.979], [3.756, 3.432, 19.187], [4.211, 8.628, 19.123], [0.508, 1.075, 19.825], [0.46, 7.485, 23.337], [7.485, 1.339, 19.675], [2.203, 4.999, 21.58], [9.202, 8.783, 22.97], [9.149, 9.676, 18.626], [4.257, 10.158, 15.927], [0.452, 9.926, 23.396], [7.184, 7.167, 16.534], [2.354, 7.379, 19.158], [6.148, 2.798, 15.543], [2.199, -0.249, 21.576], [0.45, 0.866, 21.87], [2.2, 3.53, 22.972], [6.945, 8.436, 18.28], [5.704, 7.529, 21.38], [0.042, 2.59, 15.739], [4.896, 0.451, 12.292], [3.073, 1.536, 17.294], [7.093, 2.408, 13.742], [9.038, 4.868, 14.255], [3.824, 3.848, 16.139], [3.199, 10.122, 12.742], [4.52, 5.565, 14.776], [9.389, 8.179, 12.216], [7.148, 1.598, 11.933], [5.809, 0.776, 14.125], [7.478, 6.435, 19.84], [7.442, 9.253, 15.938], [5.689, 9.285, 14.753], [5.647, 6.206, 17.592], [0.487, -0.222, 17.484], [8.985, 7.764, 19.282], [8.705, 2.892, 14.848]]}, "run_times": ["melt and quench of 2 cells with the learned potential PET-MAD, 64 runs (162 atoms): 1,986 to 4,595 s each on 4 vCPUs (AMD EPYC, Intel Xeon).", "r²SCAN relaxation, 125 runs (162 atoms): 136 to 668 s each on 16 vCPUs (AMD EPYC, Intel Xeon).", "HSE06 single point, 4 runs (162 atoms): 524 to 683 s each on 16 vCPUs (AMD EPYC)."]}